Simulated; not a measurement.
{"material": "BeAu on Ge(001)", "family": "metallic compounds on silicon and germanium", "design": {"semiconductor": "Ge", "face": "(001)", "contact": "BeAu"}, "name": "BeAu on Ge(001)", "semiconductor": "Ge", "semiconductor_face": "(001)", "contact": "BeAu", "contact_structure": "relaxed from COD 1510595", "contact_space_group": "P2_13", "spin": "none, so any magnetic order is left out", "terminating_element": null, "segregated_element": null, "method": "Periodic cells of alternating semiconductor and contact, each with two interfaces and its own orientation of the contact, which takes the strain. The learned potential PET-MAD chose each cell's endings and arrangement. Our DFT code then relaxed all but the semiconductor's middle in r²SCAN (PAW, 480 eV). A barrier joins r²SCAN's Fermi level to the bulk's HSE06 band edges through the electrostatic potential in that middle, with spin–orbit coupling in the valence edge. It and the interface energy are means of the cell's two interfaces. The interface energy is against the bulk semiconductor and the strained contact, whose strain energy is the learned potential's, at the chemical potentials given, which are in the middle of any range that is left free, and against the pure element for any added atoms. That with no reservoir has each cell at the potentials that favour it least, of those that the two crystals allow. A relaxation has settled once its forces are under 0.12 eV/Å and the next step promises under 0.03 eV, or once they are under 0.35 eV/Å and two steps have gained under 0.03 eV.", "check_against_measurements": {"summary": "This method failed its comparison with measurements on such contacts. Against published barriers of 12 compound contacts on Si and Ge, half of them sputtered nitrides and most with one reading, it was 0.30 eV off (root mean square). The difference between two contacts was 0.36 eV off, which is worse than the 0.26 eV of predicting none, and had the right sign in only 7 of 18 pairs that differ by 0.2 eV or more. Three of the nitrides, including the worst miss, had an amorphous layer at the interface, which the calculation lacks, but it fails without them too. SiGe and interface energies are unchecked. So these values are this method's, and aren't known to be a real contact's.", "properties": {}}, "known_limit": "In the comparison with measurements, six of the seven contacts on Ge whose electron barriers were calculated under 0.35 eV measure 0.49 to 0.60 eV. So a low calculated electron barrier on Ge, or a high one for holes, is probably not a real contact's.", "notes": ["every interface is clean and at 0 K; the search lets the outer 3 to 4 Å of each crystal mix, which for a reactive metal can take up most or all of the contact, as that may be only 11 Å thick", "the search is short and can miss the lowest arrangement, and the barriers have no image lowering or band bending", "the k-mesh is shifted to leave out the zone's centre, so states at a band's very edge aren't sampled; a negative barrier means that the Fermi level lies in the band, and its size is rough", "VASP supplied the band edges' small steps from the k-mesh to the true extrema, and the spin–orbit shift"], "caution": "Some of these results are doubtful; see the notes after them.", "electron_barrier_eV": 0.7, "hole_barrier_eV": -0.05, "hse06_band_gap_eV": 0.65, "interface_energy_J_per_m2": 0.81, "interface_energy_with_no_reservoir_J_per_m2": 0.88, "values_are": "means over the cells", "cells_without_a_result": 0, "barrier_standard_error_eV": 0.1, "barrier_standard_error_is": "from the 0.14 eV by which such a contact's cells usually scatter", "chemical_potentials_against_the_elements_eV": {"Ge": 0.0, "Be": -0.13, "Au": -0.13}, "cells": [{"contact_face": "(110)", "contact_strains_percent": [4.9, -1.1], "area_angstrom2": 96.6, "formula": "Au48Be41Ge108", "electron_barrier_eV": 0.71, "hole_barrier_eV": -0.06, "interface_energy_J_per_m2": 0.78, "k_mesh": [4, 2, 1], "largest_force_eV_per_angstrom": 0.092, "relaxation_settled": true, "thickest_mixed_layer_angstrom": 0.0, "contact_atoms": 89, "contact_atoms_over_3.6_angstrom_from_the_semiconductors": 65, "structure_from_the_learned_potential": {"lattice_angstrom": [[8.027, 0.0, 0.0], [0.0, 12.04, 0.0], [-3.659, 2.242, 38.935]], "species": ["Au", "Au", "Au", "Be", "Be", "Be", "Be", "Be", "Be", "Be", "Au", "Au", "Au", "Be", "Be", "Au", "Au", "Au", "Au", "Au", "Be", "Au", "Be", "Au", "Be", "Au", "Au", "Ge", "Ge", "Ge", "Ge", "Ge", "Ge", "Ge", "Ge", "Ge", "Ge", "Ge", "Ge", "Ge", "Ge", "Ge", "Ge", "Ge", "Ge", "Ge", "Ge", "Ge", "Ge", "Ge", "Ge", "Ge", "Ge", "Ge", "Ge", "Ge", "Ge", "Ge", "Ge", "Ge", "Ge", "Ge", "Ge", "Ge", "Ge", "Ge", "Ge", "Ge", "Ge", "Ge", "Ge", "Ge", "Ge", "Ge", "Ge", "Ge", "Ge", "Ge", "Ge", "Ge", "Ge", "Ge", "Ge", "Ge", "Ge", "Ge", "Ge", "Ge", "Ge", "Ge", "Ge", "Ge", "Ge", "Ge", "Ge", "Ge", "Ge", "Ge", "Ge", "Ge", "Ge", "Ge", "Ge", "Ge", "Ge", "Ge", "Ge", "Ge", "Ge", "Ge", "Ge", "Ge", "Ge", "Ge", "Ge", "Ge", "Ge", "Ge", "Ge", "Ge", "Ge", "Ge", "Ge", "Ge", "Ge", "Ge", "Ge", "Ge", "Ge", "Ge", "Ge", "Ge", "Ge", "Ge", "Ge", "Au", "Au", "Au", "Au", "Be", "Au", "Au", "Be", "Au", "Au", "Au", "Au", "Be", "Be", "Au", "Be", "Au", "Be", "Be", "Be", "Be", "Be", "Be", "Au", "Be", "Be", "Be", "Au", "Au", "Au", "Au", "Au", "Au", "Au", "Au", "Be", "Be", "Be", "Au", "Au", "Au", "Be", "Be", "Be", "Be", "Be", "Be", "Au", "Au", "Au", "Be", "Be", "Be", "Au", "Au", "Au", "Au", "Au", "Au", "Be", "Be", "Be"], "cartesian_positions_angstrom": [[1.862, 1.444, -17.809], [7.246, 5.458, -17.771], [4.57, 9.463, -17.742], [3.73, 11.895, -17.124], [1.056, 3.833, -17.068], [6.341, 7.896, -17.043], [3.66, 2.86, -16.777], [6.3, 10.87, -16.703], [0.989, 6.927, -16.711], [6.48, 3.653, -16.209], [0.147, 9.288, -16.18], [5.583, 1.269, -16.161], [2.819, 5.375, -16.145], [0.979, 11.742, -16.105], [3.744, 7.718, -16.095], [2.802, 10.211, -15.589], [5.523, 6.133, -15.497], [0.218, 2.104, -15.468], [2.873, 1.108, -15.155], [0.128, 5.008, -15.08], [7.414, 7.43, -14.884], [5.485, 9.02, -14.875], [4.698, 11.492, -14.81], [4.62, 3.525, -14.734], [2.14, 3.547, -14.713], [7.113, 11.496, -14.548], [1.848, 7.591, -14.491], [3.854, 8.089, -13.048], [3.384, 12.05, -12.772], [0.775, 0.029, -12.782], [8.032, 8.02, -12.765], [0.717, 4.07, -12.723], [3.355, 4.006, -12.601], [4.006, 6.113, -11.481], [3.878, 10.005, -11.447], [0.136, 2.02, -11.431], [0.058, 10.071, -11.421], [3.909, 1.975, -11.334], [0.128, 6.054, -11.323], [5.983, 10.068, -10.103], [6.05, 2.006, -10.092], [6.037, 5.98, -10.051], [2.101, 6.1, -9.878], [1.98, 9.994, -9.878], [1.995, 2.018, -9.814], [6.024, 8.036, -8.632], [6.018, 12.048, -8.61], [6.031, 3.992, -8.589], [2.04, 4.063, -8.481], [1.988, 12.016, -8.475], [2.022, 8.046, -8.428], [8.024, 4.028, -7.118], [4.031, 12.045, -7.121], [7.991, 8.03, -7.111], [7.991, 12.033, -7.106], [4.053, 4.011, -7.099], [4.065, 8.039, -7.101], [4.022, 2.003, -5.679], [4.032, 6.025, -5.681], [4.031, 10.045, -5.68], [-0.007, 2.012, -5.689], [-0.015, 6.026, -5.681], [-0.016, 10.032, -5.678], [6.02, 10.033, -4.257], [6.02, 2.007, -4.257], [6.02, 6.02, -4.257], [2.007, 10.033, -4.257], [2.007, 2.007, -4.257], [2.007, 6.02, -4.257], [6.02, 12.04, -2.838], [6.02, 4.013, -2.838], [6.02, 8.027, -2.838], [2.007, 12.04, -2.838], [2.007, 4.013, -2.838], [2.007, 8.027, -2.838], [0.0, 8.027, -1.419], [0.0, 0.0, -1.419], [0.0, 4.013, -1.419], [4.013, 8.027, -1.419], [4.013, 0.0, -1.419], [4.013, 4.013, -1.419], [0.0, 10.033, 0.0], [0.0, 2.007, 0.0], [0.0, 6.02, 0.0], [4.013, 10.033, 0.0], [4.013, 2.007, 0.0], [4.013, 6.02, 0.0], [2.007, 6.02, 1.419], [2.007, 10.033, 1.419], [2.007, 2.007, 1.419], [6.02, 6.02, 1.419], [6.02, 10.033, 1.419], [6.02, 2.007, 1.419], [2.007, 8.027, 2.838], [2.007, 12.04, 2.838], [2.007, 4.013, 2.838], [6.02, 8.027, 2.838], [6.02, 12.04, 2.838], [6.02, 4.013, 2.838], [4.013, 4.013, 4.257], [4.013, 8.027, 4.257], [4.013, 0.0, 4.257], [8.027, 4.013, 4.257], [8.027, 8.027, 4.257], [8.027, 0.0, 4.257], [4.039, 6.022, 5.679], [4.044, 10.034, 5.684], [4.026, 2.004, 5.688], [8.019, 6.019, 5.691], [7.984, 10.03, 5.681], [7.99, 2.01, 5.678], [1.997, 10.026, 7.015], [1.986, 1.982, 7.042], [2.026, 6.051, 7.064], [6.02, 5.985, 7.164], [6.012, 2.021, 7.178], [6.013, 10.031, 7.2], [2.037, 4.008, 8.403], [1.961, 11.996, 8.43], [2.007, 8.076, 8.471], [5.999, 7.972, 8.623], [6.007, 0.033, 8.652], [6.006, 4.009, 8.684], [0.129, 4.058, 9.939], [3.883, 0.008, 9.948], [0.045, 8.02, 9.965], [3.938, 8.017, 10.004], [3.898, 4.003, 10.029], [0.066, 12.009, 10.035], [0.827, 2.052, 11.19], [3.209, 6.027, 11.307], [0.604, 6.031, 11.357], [3.889, 10.056, 11.386], [3.483, 1.969, 11.421], [0.134, 9.967, 11.475], [5.989, 11.184, 12.385], [2.058, 9.693, 13.069], [7.224, 1.603, 13.1], [4.758, 5.522, 13.192], [0.145, 3.894, 13.486], [7.435, 6.232, 13.612], [1.943, 2.356, 13.644], [4.436, 10.116, 13.79], [4.561, 1.378, 13.798], [7.326, 9.253, 14.006], [2.072, 5.396, 14.038], [3.656, 7.843, 14.569], [1.176, 7.754, 14.626], [3.792, 3.625, 14.621], [0.899, 11.752, 14.672], [6.406, 11.773, 14.628], [6.218, 3.731, 14.736], [0.069, 2.008, 15.317], [5.544, 6.062, 15.349], [2.739, 9.951, 15.381], [2.768, 1.115, 15.58], [5.464, 9.144, 15.593], [0.102, 5.159, 15.674], [4.53, 11.446, 16.042], [5.423, 1.852, 16.157], [0.125, 9.924, 16.227], [2.77, 5.952, 16.287], [7.286, 7.478, 16.247], [1.911, 3.455, 16.294], [1.902, 8.304, 16.966], [4.57, 4.302, 16.944], [7.216, 0.282, 16.902], [4.592, 7.31, 17.261], [7.27, 3.273, 17.331], [1.915, 11.318, 17.329], [3.754, 9.694, 17.842], [6.425, 5.695, 17.864], [1.083, 1.637, 17.88], [6.222, 9.722, 17.828], [0.874, 5.698, 17.89], [3.592, 1.631, 17.833], [2.718, 4.04, 18.546], [5.381, 0.028, 18.518], [0.024, 8.056, 18.57], [2.753, 7.112, 18.945], [5.387, 3.064, 18.922], [0.046, 11.119, 18.92], [4.59, 5.466, 19.563], [7.262, 1.408, 19.569], [1.901, 9.455, 19.606], [5.444, 7.942, 19.525], [0.086, 3.903, 19.55], [2.762, 11.932, 19.554], [7.246, 6.331, 20.179], [1.907, 2.294, 20.143], [4.561, 10.321, 20.118], [1.907, 5.33, 20.528], [4.565, 1.318, 20.546], [7.238, 9.374, 20.524], [1.038, 7.698, 21.155], [3.74, 3.669, 21.134], [6.389, 11.686, 21.123]]}, "structure_relaxed_in_r2scan": {"lattice_angstrom": [[8.027, 0.0, 0.0], [0.0, 12.04, 0.0], [-3.601, 2.241, 38.882]], "species": ["Au", "Au", "Au", "Be", "Be", "Be", "Be", "Be", "Be", "Be", "Au", "Au", "Au", "Be", "Be", "Au", "Au", "Au", "Au", "Au", "Be", "Au", "Be", "Au", "Be", "Au", "Au", "Ge", "Ge", "Ge", "Ge", "Ge", "Ge", "Ge", "Ge", "Ge", "Ge", "Ge", "Ge", "Ge", "Ge", "Ge", "Ge", "Ge", "Ge", "Ge", "Ge", "Ge", "Ge", "Ge", "Ge", "Ge", "Ge", "Ge", "Ge", "Ge", "Ge", "Ge", "Ge", "Ge", "Ge", "Ge", "Ge", "Ge", "Ge", "Ge", "Ge", "Ge", "Ge", "Ge", "Ge", "Ge", "Ge", "Ge", "Ge", "Ge", "Ge", "Ge", "Ge", "Ge", "Ge", "Ge", "Ge", "Ge", "Ge", "Ge", "Ge", "Ge", "Ge", "Ge", "Ge", "Ge", "Ge", "Ge", "Ge", "Ge", "Ge", "Ge", "Ge", "Ge", "Ge", "Ge", "Ge", "Ge", "Ge", "Ge", "Ge", "Ge", "Ge", "Ge", "Ge", "Ge", "Ge", "Ge", "Ge", "Ge", "Ge", "Ge", "Ge", "Ge", "Ge", "Ge", "Ge", "Ge", "Ge", "Ge", "Ge", "Ge", "Ge", "Ge", "Ge", "Ge", "Ge", "Ge", "Ge", "Au", "Au", "Au", "Au", "Be", "Au", "Au", "Be", "Au", "Au", "Au", "Au", "Be", "Be", "Au", "Be", "Au", "Be", "Be", "Be", "Be", "Be", "Be", "Au", "Be", "Be", "Be", "Au", "Au", "Au", "Au", "Au", "Au", "Au", "Au", "Be", "Be", "Be", "Au", "Au", "Au", "Be", "Be", "Be", "Be", "Be", "Be", "Au", "Au", "Au", "Be", "Be", "Be", "Au", "Au", "Au", "Au", "Au", "Au", "Be", "Be", "Be"], "cartesian_positions_angstrom": [[1.876, 1.379, -17.8], [7.261, 5.414, -17.75], [4.548, 9.445, -17.739], [3.744, 11.811, -17.127], [1.071, 3.747, -17.057], [6.344, 7.876, -17.005], [3.612, 2.832, -16.786], [6.228, 10.863, -16.671], [0.93, 6.924, -16.692], [6.515, 3.603, -16.194], [0.114, 9.282, -16.209], [5.587, 1.241, -16.175], [2.819, 5.358, -16.16], [1.009, 11.693, -16.14], [3.809, 7.649, -16.08], [2.788, 10.183, -15.568], [5.566, 6.098, -15.504], [0.241, 2.068, -15.48], [2.909, 1.056, -15.163], [0.174, 4.975, -15.09], [7.46, 7.396, -14.909], [5.497, 9.012, -14.879], [4.714, 11.411, -14.857], [4.598, 3.522, -14.748], [2.152, 3.484, -14.768], [7.182, 11.537, -14.569], [1.873, 7.608, -14.526], [3.851, 8.129, -13.035], [3.285, 12.084, -12.775], [0.729, 0.016, -12.701], [8.058, 8.011, -12.768], [0.73, 4.106, -12.722], [3.324, 4.014, -12.604], [4.004, 6.119, -11.508], [3.879, 10.041, -11.462], [0.127, 2.05, -11.431], [0.054, 10.04, -11.395], [3.894, 1.983, -11.34], [0.116, 6.061, -11.307], [5.972, 10.076, -10.087], [6.037, 2.017, -10.09], [6.02, 5.987, -10.044], [2.101, 6.114, -9.892], [1.999, 10.011, -9.873], [1.984, 2.03, -9.817], [6.012, 8.04, -8.636], [6.017, 12.059, -8.608], [6.016, 3.998, -8.59], [2.04, 4.075, -8.49], [1.982, 12.033, -8.473], [2.022, 8.051, -8.433], [8.018, 4.04, -7.127], [4.031, 12.048, -7.123], [7.984, 8.041, -7.119], [7.986, 12.042, -7.103], [4.047, 4.016, -7.097], [4.064, 8.045, -7.097], [4.021, 2.006, -5.682], [4.031, 6.029, -5.682], [4.032, 10.05, -5.681], [-0.007, 2.023, -5.694], [-0.017, 6.034, -5.688], [-0.018, 10.038, -5.681], [6.02, 10.033, -4.257], [6.02, 2.007, -4.257], [6.02, 6.02, -4.257], [2.007, 10.033, -4.257], [2.007, 2.007, -4.257], [2.007, 6.02, -4.257], [6.02, 12.04, -2.838], [6.02, 4.013, -2.838], [6.02, 8.027, -2.838], [2.007, 12.04, -2.838], [2.007, 4.013, -2.838], [2.007, 8.027, -2.838], [0.0, 8.027, -1.419], [0.0, 0.0, -1.419], [0.0, 4.013, -1.419], [4.013, 8.027, -1.419], [4.013, 0.0, -1.419], [4.013, 4.013, -1.419], [0.0, 10.033, 0.0], [0.0, 2.007, 0.0], [0.0, 6.02, 0.0], [4.013, 10.033, 0.0], [4.013, 2.007, 0.0], [4.013, 6.02, 0.0], [2.007, 6.02, 1.419], [2.007, 10.033, 1.419], [2.007, 2.007, 1.419], [6.02, 6.02, 1.419], [6.02, 10.033, 1.419], [6.02, 2.007, 1.419], [2.007, 8.027, 2.838], [2.007, 12.04, 2.838], [2.007, 4.013, 2.838], [6.02, 8.027, 2.838], [6.02, 12.04, 2.838], [6.02, 4.013, 2.838], [4.013, 4.013, 4.257], [4.013, 8.027, 4.257], [4.013, 0.0, 4.257], [8.027, 4.013, 4.257], [8.027, 8.027, 4.257], [8.027, 0.0, 4.257], [4.044, 6.027, 5.676], [4.046, 10.035, 5.685], [4.03, 2.003, 5.688], [8.019, 6.022, 5.692], [7.982, 10.031, 5.683], [7.993, 2.011, 5.68], [1.998, 10.025, 7.023], [1.99, 1.998, 7.051], [2.031, 6.059, 7.06], [6.022, 6.001, 7.162], [6.014, 2.034, 7.172], [6.014, 10.04, 7.203], [2.047, 4.029, 8.405], [1.974, 12.004, 8.43], [2.011, 8.078, 8.482], [6.009, 7.989, 8.619], [6.009, 0.048, 8.634], [6.004, 4.023, 8.669], [0.13, 4.092, 9.916], [3.895, 0.025, 9.938], [0.051, 8.049, 9.973], [3.949, 8.039, 10.009], [3.9, 4.015, 10.035], [0.061, 12.038, 10.026], [0.846, 2.095, 11.148], [3.206, 6.051, 11.307], [0.625, 6.05, 11.343], [3.921, 10.09, 11.372], [3.422, 1.978, 11.393], [0.173, 10.008, 11.469], [5.993, 11.122, 12.527], [2.099, 9.708, 13.066], [7.26, 1.602, 13.051], [4.715, 5.53, 13.217], [0.154, 3.872, 13.466], [7.437, 6.193, 13.581], [1.945, 2.392, 13.641], [4.413, 10.074, 13.855], [4.551, 1.391, 13.778], [7.393, 9.203, 14.009], [2.052, 5.398, 14.06], [3.667, 7.848, 14.58], [1.206, 7.784, 14.677], [3.768, 3.606, 14.662], [0.871, 11.757, 14.679], [6.36, 12.095, 14.656], [6.241, 3.755, 14.724], [-0.007, 2.016, 15.338], [5.552, 6.046, 15.37], [2.65, 9.956, 15.384], [2.77, 1.085, 15.541], [5.523, 9.092, 15.596], [0.099, 5.125, 15.675], [4.507, 11.37, 15.989], [5.427, 1.822, 16.089], [0.134, 9.88, 16.263], [2.759, 5.951, 16.289], [7.297, 7.44, 16.232], [1.876, 3.389, 16.3], [1.916, 8.307, 16.995], [4.53, 4.294, 16.896], [7.178, 0.285, 16.892], [4.582, 7.307, 17.281], [7.224, 3.288, 17.366], [1.895, 11.312, 17.332], [3.77, 9.712, 17.784], [6.425, 5.658, 17.806], [1.071, 1.604, 17.839], [6.26, 9.698, 17.828], [0.904, 5.677, 17.86], [3.627, 1.583, 17.787], [2.729, 4.002, 18.537], [5.377, -0.017, 18.521], [0.037, 8.047, 18.572], [2.722, 7.11, 18.958], [5.34, 3.075, 18.911], [0.028, 11.123, 18.9], [4.603, 5.423, 19.518], [7.262, 1.381, 19.529], [1.907, 9.439, 19.605], [5.525, 7.905, 19.488], [0.151, 3.877, 19.513], [2.821, 11.899, 19.51], [7.261, 6.295, 20.106], [1.926, 2.272, 20.065], [4.572, 10.292, 20.064], [1.925, 5.306, 20.503], [4.56, 1.321, 20.523], [7.246, 9.378, 20.539], [1.061, 7.645, 21.03], [3.795, 3.664, 21.07], [6.404, 11.677, 21.079]]}}, {"contact_face": "(100)", "contact_strains_percent": [-4.2, -4.2], "area_angstrom2": 80.5, "formula": "Au53Be48Ge84", "electron_barrier_eV": 0.68, "hole_barrier_eV": -0.03, "interface_energy_J_per_m2": 0.84, "k_mesh": [4, 4, 1], "largest_force_eV_per_angstrom": 0.075, "relaxation_settled": true, "thickest_mixed_layer_angstrom": 0.0, "contact_atoms": 101, "contact_atoms_over_3.6_angstrom_from_the_semiconductors": 77, "structure_from_the_learned_potential": {"lattice_angstrom": [[4.013, 8.027, 0.0], [-8.027, 4.013, 0.0], [2.429, 0.949, 40.716]], "species": ["Be", "Be", "Au", "Be", "Au", "Au", "Au", "Be", "Be", "Be", "Be", "Au", "Au", "Be", "Au", "Be", "Au", "Au", "Be", "Au", "Au", "Au", "Ge", "Ge", "Ge", "Ge", "Ge", "Ge", "Ge", "Ge", "Ge", "Ge", "Ge", "Ge", "Ge", "Ge", "Ge", "Ge", "Ge", "Ge", "Ge", "Ge", "Ge", "Ge", "Ge", "Ge", "Ge", "Ge", "Ge", "Ge", "Ge", "Ge", "Ge", "Ge", "Ge", "Ge", "Ge", "Ge", "Ge", "Ge", "Ge", "Ge", "Ge", "Ge", "Ge", "Ge", "Ge", "Ge", "Ge", "Ge", "Ge", "Ge", "Ge", "Ge", "Ge", "Ge", "Ge", "Ge", "Ge", "Ge", "Ge", "Ge", "Ge", "Ge", "Ge", "Ge", "Ge", "Ge", "Ge", "Ge", "Ge", "Ge", "Ge", "Ge", "Ge", "Ge", "Ge", "Ge", "Ge", "Ge", "Ge", "Ge", "Ge", "Ge", "Ge", "Ge", "Au", "Be", "Be", "Au", "Au", "Au", "Au", "Au", "Au", "Au", "Au", "Be", "Be", "Be", "Be", "Au", "Au", "Au", "Be", "Au", "Be", "Be", "Be", "Au", "Au", "Au", "Au", "Be", "Be", "Be", "Be", "Be", "Be", "Be", "Be", "Au", "Au", "Au", "Au", "Au", "Au", "Au", "Au", "Be", "Be", "Be", "Be", "Be", "Be", "Be", "Be", "Au", "Au", "Au", "Au", "Au", "Au", "Au", "Au", "Be", "Be", "Be", "Be", "Be", "Be", "Be", "Be", "Au", "Au", "Au", "Au", "Au", "Au", "Au", "Au", "Be", "Be", "Be", "Be"], "cartesian_positions_angstrom": [[-2.189, 7.028, -15.39], [-4.297, 2.97, -15.362], [-0.053, 3.309, -15.35], [-0.232, 0.925, -15.27], [-4.049, 5.518, -15.338], [1.961, 7.148, -15.192], [-2.157, 9.343, -15.221], [2.081, 4.794, -14.937], [-2.16, 4.271, -14.773], [-0.166, 8.276, -14.692], [-6.058, 6.399, -14.456], [-6.218, 4.008, -14.347], [-2.328, 1.904, -14.343], [-4.084, 10.219, -14.184], [-0.425, 5.951, -14.18], [-2.654, 5.989, -13.389], [-4.049, 7.928, -13.369], [3.443, 8.134, -12.874], [-1.107, 3.806, -12.896], [-3.628, 3.905, -12.859], [1.208, 3.919, -12.815], [0.451, 8.088, -12.497], [-4.023, 9.954, -11.659], [-3.991, 6.028, -11.456], [-0.126, 2.068, -11.4], [-0.05, 5.898, -11.385], [-3.987, 2.104, -11.204], [2.06, 5.989, -10.07], [-6.059, 6.035, -10.06], [-2.107, 10.031, -10.038], [-2.04, 6.022, -9.922], [-1.992, 2.065, -9.798], [-6.044, 4.018, -8.595], [-5.994, 8.022, -8.579], [2.041, 7.984, -8.547], [-1.996, 8.062, -8.552], [-2.006, 4.069, -8.429], [0.02, 8.028, -7.129], [-4.004, 8.021, -7.124], [4.027, 8.023, -7.111], [-4.057, 4.02, -7.101], [0.044, 4.032, -7.095], [-0.0, 10.03, -5.686], [-4.021, 6.026, -5.68], [-4.009, 10.027, -5.686], [0.004, 2.009, -5.685], [0.007, 6.036, -5.677], [2.007, 6.02, -4.257], [-2.007, 2.007, -4.257], [-2.007, 6.02, -4.257], [-2.007, 10.033, -4.257], [-6.02, 6.02, -4.257], [2.007, 8.027, -2.838], [-2.007, 4.013, -2.838], [-2.007, 8.027, -2.838], [-6.02, 4.013, -2.838], [-6.02, 8.027, -2.838], [-4.013, 8.027, -1.419], [0.0, 0.0, -1.419], [0.0, 4.013, -1.419], [0.0, 8.027, -1.419], [-4.013, 4.013, -1.419], [-4.013, 10.033, 0.0], [0.0, 2.007, 0.0], [0.0, 6.02, 0.0], [0.0, 10.033, 0.0], [-4.013, 6.02, 0.0], [-2.007, 6.02, 1.419], [-2.007, 10.033, 1.419], [-6.02, 6.02, 1.419], [2.007, 6.02, 1.419], [-2.007, 2.007, 1.419], [-2.007, 8.027, 2.838], [-6.02, 4.013, 2.838], [-6.02, 8.027, 2.838], [2.007, 8.027, 2.838], [-2.007, 4.013, 2.838], [0.0, 4.013, 4.257], [0.0, 8.027, 4.257], [-4.013, 4.013, 4.257], [-4.013, 8.027, 4.257], [0.0, 0.0, 4.257], [0.011, 6.019, 5.695], [-0.018, 10.042, 5.674], [-3.988, 6.013, 5.681], [-4.025, 10.037, 5.709], [-0.021, 2.002, 5.664], [-6.026, 5.931, 7.044], [-2.031, 2.064, 7.085], [-2.001, 10.026, 7.132], [-1.986, 6.018, 7.14], [1.994, 6.045, 7.162], [-6.043, 7.912, 8.433], [1.969, 8.147, 8.558], [-1.925, 8.028, 8.566], [-2.068, 4.016, 8.586], [-6.003, 3.992, 8.58], [-4.016, 7.928, 9.816], [0.002, 3.883, 9.904], [-0.018, 0.072, 9.977], [-4.046, 3.973, 10.107], [0.024, 8.172, 10.133], [-4.743, 9.955, 10.944], [0.682, 5.914, 11.105], [-3.77, 6.065, 11.424], [0.091, 2.013, 11.565], [-0.239, 10.132, 11.718], [-1.862, 6.171, 12.795], [-5.531, 9.043, 12.957], [-5.827, 6.62, 12.943], [-3.914, 10.767, 13.206], [-0.31, 7.927, 13.338], [-2.355, 3.892, 13.238], [-1.726, 1.132, 13.254], [0.222, 5.109, 13.535], [-3.296, 8.01, 13.681], [-5.37, 3.902, 13.714], [-0.055, 2.624, 13.989], [-1.698, 9.701, 14.077], [-3.784, 5.678, 14.07], [1.837, 6.96, 14.166], [-5.664, 8.339, 15.362], [-3.569, 2.225, 15.364], [-1.667, 6.285, 15.419], [-5.876, 5.841, 15.353], [-7.741, 4.376, 15.402], [-3.855, 9.922, 15.5], [-1.806, 3.865, 15.52], [0.176, 7.859, 15.678], [0.135, 2.936, 16.379], [-3.946, 4.894, 16.365], [2.139, 6.917, 16.496], [-1.898, 8.962, 16.402], [-3.704, 7.355, 16.398], [0.336, 5.377, 16.443], [-5.729, 3.332, 16.302], [-1.664, 1.372, 16.495], [-7.362, 5.052, 17.856], [-3.325, 3.029, 17.82], [-5.337, 9.037, 17.892], [-1.327, 7.053, 17.862], [-5.536, 6.681, 17.913], [-1.523, 4.677, 17.937], [-3.509, 10.708, 17.952], [0.476, 8.705, 17.998], [-5.268, 4.035, 18.856], [-1.271, 2.051, 18.912], [-3.277, 8.044, 18.872], [0.729, 6.05, 18.918], [0.522, 3.61, 18.945], [-3.498, 5.614, 18.948], [2.532, 7.632, 18.992], [-1.505, 9.636, 18.989], [-5.832, 5.914, 20.367], [-1.83, 3.919, 20.404], [-3.831, 9.93, 20.399], [0.177, 7.93, 20.424], [-5.651, 8.293, 20.42], [-1.65, 6.296, 20.437], [-7.639, 4.298, 20.422], [-3.655, 2.291, 20.456], [0.129, 2.908, 21.395], [-3.894, 4.904, 21.384], [2.145, 6.927, 21.372], [-1.891, 8.915, 21.389], [-3.682, 7.332, 21.396], [0.332, 5.334, 21.38], [-5.683, 3.329, 21.432], [-1.656, 1.33, 21.417], [-7.322, 5.015, 22.845], [-3.34, 3.048, 22.944], [-5.301, 9.02, 22.81], [-1.332, 7.072, 22.899], [-5.495, 6.646, 22.925], [-1.521, 4.665, 22.944], [-3.513, 10.686, 22.916], [0.527, 8.698, 22.925], [-5.299, 4.045, 23.918], [-1.217, 2.015, 23.876], [-3.271, 8.125, 23.906], [0.787, 6.053, 23.778], [0.556, 3.615, 23.913], [-3.484, 5.628, 23.942], [2.576, 7.605, 24.007], [-1.458, 9.64, 23.866]]}, "structure_relaxed_in_r2scan": {"lattice_angstrom": [[4.013, 8.027, 0.0], [-8.027, 4.013, 0.0], [2.494, 0.962, 40.7]], "species": ["Be", "Be", "Au", "Be", "Au", "Au", "Au", "Be", "Be", "Be", "Be", "Au", "Au", "Be", "Au", "Be", "Au", "Au", "Be", "Au", "Au", "Au", "Ge", "Ge", "Ge", "Ge", "Ge", "Ge", "Ge", "Ge", "Ge", "Ge", "Ge", "Ge", "Ge", "Ge", "Ge", "Ge", "Ge", "Ge", "Ge", "Ge", "Ge", "Ge", "Ge", "Ge", "Ge", "Ge", "Ge", "Ge", "Ge", "Ge", "Ge", "Ge", "Ge", "Ge", "Ge", "Ge", "Ge", "Ge", "Ge", "Ge", "Ge", "Ge", "Ge", "Ge", "Ge", "Ge", "Ge", "Ge", "Ge", "Ge", "Ge", "Ge", "Ge", "Ge", "Ge", "Ge", "Ge", "Ge", "Ge", "Ge", "Ge", "Ge", "Ge", "Ge", "Ge", "Ge", "Ge", "Ge", "Ge", "Ge", "Ge", "Ge", "Ge", "Ge", "Ge", "Ge", "Ge", "Ge", "Ge", "Ge", "Ge", "Ge", "Ge", "Ge", "Au", "Be", "Be", "Au", "Au", "Au", "Au", "Au", "Au", "Au", "Au", "Be", "Be", "Be", "Be", "Au", "Au", "Au", "Be", "Au", "Be", "Be", "Be", "Au", "Au", "Au", "Au", "Be", "Be", "Be", "Be", "Be", "Be", "Be", "Be", "Au", "Au", "Au", "Au", "Au", "Au", "Au", "Au", "Be", "Be", "Be", "Be", "Be", "Be", "Be", "Be", "Au", "Au", "Au", "Au", "Au", "Au", "Au", "Au", "Be", "Be", "Be", "Be", "Be", "Be", "Be", "Be", "Au", "Au", "Au", "Au", "Au", "Au", "Au", "Au", "Be", "Be", "Be", "Be"], "cartesian_positions_angstrom": [[-2.192, 7.016, -15.418], [-4.311, 2.995, -15.354], [-0.051, 3.334, -15.357], [-0.258, 0.933, -15.33], [-4.091, 5.538, -15.367], [1.903, 7.132, -15.158], [-2.217, 9.334, -15.258], [2.099, 4.778, -14.859], [-2.192, 4.282, -14.794], [-0.243, 8.277, -14.658], [-6.064, 6.424, -14.409], [-6.248, 4.012, -14.357], [-2.316, 1.903, -14.366], [-4.104, 10.223, -14.17], [-0.498, 5.966, -14.15], [-2.757, 6.0, -13.435], [-4.117, 7.959, -13.319], [3.442, 8.153, -12.874], [-1.155, 3.697, -12.95], [-3.654, 3.896, -12.878], [1.117, 3.958, -12.767], [0.552, 8.094, -12.502], [-4.016, 10.004, -11.612], [-3.976, 6.031, -11.432], [-0.086, 2.061, -11.36], [-0.01, 5.938, -11.349], [-3.969, 2.09, -11.198], [2.078, 5.998, -10.013], [-6.034, 6.01, -10.026], [-2.08, 10.016, -10.022], [-2.033, 5.997, -9.923], [-1.973, 2.066, -9.79], [-6.017, 4.003, -8.572], [-5.986, 8.01, -8.554], [2.042, 8.0, -8.52], [-1.991, 8.032, -8.548], [-1.995, 4.063, -8.417], [0.016, 8.026, -7.118], [-3.996, 8.016, -7.112], [4.04, 8.024, -7.103], [-4.04, 4.015, -7.084], [0.048, 4.027, -7.084], [0.002, 10.028, -5.68], [-4.021, 6.022, -5.672], [-4.006, 10.027, -5.685], [0.006, 2.008, -5.679], [0.007, 6.033, -5.674], [2.007, 6.02, -4.257], [-2.007, 2.007, -4.257], [-2.007, 6.02, -4.257], [-2.007, 10.033, -4.257], [-6.02, 6.02, -4.257], [2.007, 8.027, -2.838], [-2.007, 4.013, -2.838], [-2.007, 8.027, -2.838], [-6.02, 4.013, -2.838], [-6.02, 8.027, -2.838], [-4.013, 8.027, -1.419], [0.0, 0.0, -1.419], [0.0, 4.013, -1.419], [0.0, 8.027, -1.419], [-4.013, 4.013, -1.419], [-4.013, 10.033, 0.0], [0.0, 2.007, 0.0], [0.0, 6.02, 0.0], [0.0, 10.033, 0.0], [-4.013, 6.02, 0.0], [-2.007, 6.02, 1.419], [-2.007, 10.033, 1.419], [-6.02, 6.02, 1.419], [2.007, 6.02, 1.419], [-2.007, 2.007, 1.419], [-2.007, 8.027, 2.838], [-6.02, 4.013, 2.838], [-6.02, 8.027, 2.838], [2.007, 8.027, 2.838], [-2.007, 4.013, 2.838], [0.0, 4.013, 4.257], [0.0, 8.027, 4.257], [-4.013, 4.013, 4.257], [-4.013, 8.027, 4.257], [0.0, 0.0, 4.257], [0.0, 6.017, 5.701], [-0.02, 10.043, 5.664], [-3.99, 6.015, 5.681], [-4.032, 10.034, 5.709], [-0.021, 2.003, 5.66], [-6.03, 5.939, 7.039], [-2.036, 2.062, 7.072], [-2.004, 10.031, 7.112], [-1.998, 6.021, 7.151], [1.986, 6.04, 7.169], [-6.053, 7.911, 8.447], [1.948, 8.148, 8.542], [-1.943, 8.044, 8.56], [-2.081, 4.006, 8.584], [-6.012, 3.993, 8.552], [-4.027, 7.971, 9.836], [-0.019, 3.885, 9.917], [-0.031, 0.075, 9.943], [-4.082, 3.976, 10.092], [0.009, 8.195, 10.118], [-4.765, 9.998, 10.966], [0.689, 5.935, 11.074], [-3.765, 6.06, 11.396], [0.113, 1.995, 11.534], [-0.248, 10.143, 11.723], [-1.89, 6.164, 12.838], [-5.467, 8.978, 12.997], [-5.84, 6.613, 12.948], [-3.912, 10.725, 13.22], [-0.323, 7.916, 13.291], [-2.309, 3.873, 13.202], [-1.717, 1.112, 13.185], [0.261, 5.124, 13.508], [-3.301, 7.978, 13.719], [-5.366, 3.89, 13.708], [-0.069, 2.643, 13.955], [-1.7, 9.677, 14.099], [-3.788, 5.648, 14.05], [1.829, 6.949, 14.139], [-5.655, 8.352, 15.366], [-3.543, 2.218, 15.361], [-1.65, 6.288, 15.426], [-5.865, 5.867, 15.382], [-7.748, 4.394, 15.355], [-3.824, 9.944, 15.534], [-1.791, 3.863, 15.488], [0.148, 7.851, 15.669], [0.136, 2.942, 16.347], [-3.913, 4.887, 16.343], [2.135, 6.945, 16.453], [-1.873, 8.987, 16.434], [-3.695, 7.362, 16.387], [0.332, 5.392, 16.472], [-5.751, 3.36, 16.276], [-1.653, 1.387, 16.543], [-7.375, 5.062, 17.872], [-3.301, 3.018, 17.834], [-5.335, 9.045, 17.881], [-1.31, 7.037, 17.868], [-5.543, 6.667, 17.88], [-1.53, 4.649, 17.947], [-3.541, 10.714, 17.956], [0.474, 8.683, 18.032], [-5.272, 4.009, 18.794], [-1.279, 2.042, 18.93], [-3.283, 8.033, 18.835], [0.734, 6.036, 18.904], [0.53, 3.613, 18.912], [-3.501, 5.611, 18.938], [2.539, 7.646, 18.995], [-1.521, 9.638, 19.002], [-5.825, 5.923, 20.316], [-1.835, 3.923, 20.425], [-3.824, 9.934, 20.384], [0.189, 7.936, 20.452], [-5.635, 8.299, 20.402], [-1.631, 6.314, 20.431], [-7.617, 4.32, 20.425], [-3.65, 2.311, 20.475], [0.158, 2.925, 21.383], [-3.898, 4.927, 21.35], [2.171, 6.93, 21.359], [-1.893, 8.941, 21.378], [-3.673, 7.331, 21.368], [0.35, 5.324, 21.341], [-5.688, 3.337, 21.39], [-1.64, 1.339, 21.405], [-7.333, 5.016, 22.854], [-3.328, 3.055, 22.92], [-5.291, 8.988, 22.776], [-1.31, 7.092, 22.878], [-5.49, 6.616, 22.933], [-1.52, 4.655, 22.93], [-3.528, 10.681, 22.928], [0.55, 8.683, 22.908], [-5.307, 4.008, 23.902], [-1.219, 2.018, 23.871], [-3.258, 8.114, 23.868], [0.806, 6.038, 23.732], [0.567, 3.628, 23.897], [-3.482, 5.624, 23.913], [2.575, 7.648, 23.996], [-1.443, 9.632, 23.777]]}}], "notes_on_the_results": {"notes": ["at hole barriers under 0.02 eV the Fermi level is inside r²SCAN's own valence band, whose holes may hold the barrier up", "the search could add or remove atoms at the chemical potentials given, as if from a reservoir, and the interface energy includes what that gained; had the two crystals been their only source, with pure elements left over, the same cells would give 0.88 J/m², or less if those elements reacted in turn"]}, "run_times": ["structure search with the learned potential PET-MAD, 2 runs (185 to 197 atoms): 920 to 991 s each on 16 vCPUs (AMD EPYC).", "r²SCAN relaxation in our DFT code, 2 runs (185 to 197 atoms): 312 to 619 s each on 16 vCPUs (Intel Xeon).", "r²SCAN single point in our DFT code (197 atoms): 621 s on 60 vCPUs (Intel Xeon).", "r²SCAN single point in our DFT code (185 atoms): 254 s on 60 vCPUs (AMD EPYC)."]}